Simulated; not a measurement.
{"formula": "LiH3As2O7", "space_group": "C2/m", "property": "refractive index and optical absorption", "method": {"name": "r²SCAN by independent particles, moved to HSE06's gap, without excitons, local fields, phonons or spin–orbit coupling", "program": "dft", "known_error": "In our tests on 54 crystals with direct gaps over 1.2 eV, it missed the refractive index measured below the gap by 3% on average, while Abbe numbers were about a quarter too high, and absorption near the edge was often only half the measured."}, "notes": ["The remaining notes are on the crystal's structure and ground state.", "The gap in r²SCAN is typically 20 to 30% too narrow, by our tests."], "structure": {"cell": {"a": 11.465, "b": 9.175, "c": 5.62, "beta": 115.52}, "sites": [["Li", "4g", 0, 0.1512, 0], ["H", "4i", 0.3121, 0, 0.6743], ["H", "8j", 0.1309, 0.1522, 0.5058], ["As", "4h", 0, 0.3472, 0.5], ["As", "4i", 0.2707, 0, 0.0443], ["O", "4i", 0.1336, 0, 0.0674], ["O", "4i", 0.2325, 0, 0.7106], ["O", "4i", 0.4233, 0, 0.5902], ["O", "8j", 0.0747, 0.2197, 0.3709], ["O", "8j", 0.1368, 0.346, 0.8389]], "relaxed_in": "r²SCAN", "starting_structure": "a measured one from the Crystallography Open Database"}, "values": {"refractive_index_at_long_wavelengths": 1.66, "electronic_permittivity": 2.74, "refractive_index_at_589_nm": 1.67, "refractive_index_at_589_nm_by_polarisation": {"at 13° from c": 1.66, "along b": 1.67, "at 13° from a": 1.69}, "birefringence_at_long_wavelengths": 0.026, "birefringence_at_589_nm": 0.027, "abbe_number": 59, "onset_of_direct_absorption_at_1_per_μm_eV": 6.04, "onset_above_band_gap_eV": 0.32, "onset_of_direct_absorption_at_10_per_μm_eV": 6.7, "direct_absorption_at_589_nm_per_μm": 0, "efficiency_of_an_ideal_solar_cell_0.5_μm_thick_by_direct_absorption_percent": 0.0}, "ground_state": {"method": "r²SCAN", "program": "dft", "energy_above_hull_meV_per_atom": 0, "magnetic_order": "none"}, "notes_on_the_results": {"notes": ["Every transition is moved up by 1.34 eV, which makes the least direct gap 5.85 eV, as in HSE06. The band gap in HSE06 is 5.72 eV, and without phonons nothing is absorbed between the two.", "The transition across r²SCAN's least direct gap, at Γ, is forbidden or nearly so: its Kane energy 2|p|²/m is under 0.01 eV. The first transition at that point whose mean Kane energy is 1 eV or more lies 0.43 eV higher.", "Some polarisation reaches 1 per μm at 5.97 eV, and at 6.36 eV all of them do, a spread of 0.39 eV. The first polarisation lies at 55° from c and the last at 25° from a, 86° apart.", "Up to 13 eV, the mean ε₂, smoothed, has peaks of 1.6 at 7.8 eV, 1.7 at 9.3 eV and 3.1 at 11.8 eV.", "The onsets share the error of HSE06's gap. In our tests on crystals other than halides to which it gave 4 to 6 eV, HSE06 missed 14 measured band gaps by 0.4 eV on average, nearly always too narrow, and 28 edges of absorption by as much, either way."]}, "run_times": {"this_property": ["HSE06 single point with band energies (26 atoms, 24 k-points, bands at 5 k-points): 26 s on 16 vCPUs (AMD EPYC).", "r²SCAN single point with independent-particle optics, 2 runs (26 atoms, 75 k-points): 45 s (1 k-point for the optics, 44 empty bands) and 7.5 min (65 empty bands) on 4 vCPUs.", "Together these used 40 vCPU-minutes."]}}